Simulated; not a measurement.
{"formula": "KI", "space_group": "Fm-3m", "property": "the gap and the moments in a hybrid functional", "method": {"name": "a hybrid functional, starting from the crystal as relaxed in r²SCAN+rVV10", "program": "dft", "settings": {"hybrid": "B3LYP"}, "run_in": "B3LYP", "as_run": ["The DFT code calculated the crystal as relaxed in r²SCAN+rVV10, with no atom moved, in B3LYP, which has 20% exact exchange at every range, with parameters fitted to molecules."], "in_general": "Bands and any moments are made self-consistent in the hybrid from the ground state's magnetic order, with atoms held and without spin–orbit coupling. The less a crystal screens, the more exact exchange it needs. In our tests against 125 nonmagnetic solids' measured gaps, HSE06 was mostly nearer where PBE0 gave under 5 eV, which averaged 0.5 too wide. PBE0 was nearer above. Beyond 6.5 eV both fell short. The DFT code gives the levels and the moments, and our own scripts find the band edges among them.", "caveats": ["Spin–orbit coupling, which is left out, may narrow this gap. In our tests on 207 iodides, pooled over methods from PBE and r²SCAN to hybrids and G₀W₀, it took 0.2 eV off the gap in the median, and up to 0.5."]}, "notes": ["The DFT code calculated the crystal as relaxed in r²SCAN+rVV10, with no atom moved, in B3LYP, which has 20% exact exchange at every range, with parameters fitted to molecules."], "values": {"band_gap_by_B3LYP_in_eV": 5.39}, "structure": {"cell": {"a": 7.006}, "sites": [["K", "4a", 0, 0, 0], ["I", "4b", 0.5, 0.5, 0.5]], "relaxed_in": "r²SCAN+rVV10", "starting_structure": "a measured one from the Crystallography Open Database"}, "notes_on_the_results": {"notes": ["Band gap (B3LYP): 5.39 eV, direct, at Γ. Spin–orbit coupling, which is left out, may narrow this gap. In our tests on 207 iodides, pooled over methods from PBE and r²SCAN to hybrids and G₀W₀, it took 0.2 eV off the gap in the median, and up to 0.5. r²SCAN+rVV10's own gap is 4.58 eV, and direct."]}, "run_times": {"this_calculation": ["B3LYP single point (2 atoms, 4×4×4 k-mesh): 7 s on 16 vCPUs (Intel Xeon)."]}}